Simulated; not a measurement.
{"formula": "LiTlS", "space_group": "P4/nmm", "property": "point defect", "of": {"defect": "Mg on Li's site"}, "method": {"name": "r²SCAN+rVV10 supercell at one k-point, searched from several starting structures in PBEsol, corrected for its size, and set against HSE06's band edges", "program": "VASP 6.6.1, with our DFT code for the band edges and the permittivity, and pydefect 0.10.1 for the correction"}, "notes": ["Charges from +1 to −1 were calculated, in a supercell of 48 atoms whose images lie 11.1 Å apart. There, at one mean-value k-point, away from Γ, VASP relaxed nine defect structures with PBEsol, and then, with r²SCAN+rVV10, the best at each charge that the defect held. A relaxation stops, often at its first step in the second functional, once it is predicted to gain under 4 meV more in the first or 8 meV in the second, and that gain is counted. One that runs out of steps may have up to 50 meV left. The size correction (after Kumagai and Oba) uses a static permittivity of 12 to 83 by axis.", "Only the nearest neighbours are listed, so longer bonds may be left out.", "The remaining notes are on the crystal's structure and ground state.", "The gap in r²SCAN+rVV10 is typically 20 to 30% too narrow, by our tests.", "With spin–orbit coupling a gap in r²SCAN+rVV10 is usually too narrow, so it needn't be nearer the real one than the gap without."], "caution": "Some of these results are doubtful; see the notes after them.", "structure": {"origin_choice": 2, "cell": {"a": 3.919, "c": 8.35}, "sites": [["Li", "2a", 0.75, 0.25, 0], ["Tl", "2c", 0.25, 0.25, 0.3427], ["S", "2c", 0.25, 0.25, 0.8288]], "relaxed_in": "r²SCAN+rVV10", "starting_structure": "a calculated one, made by putting other elements into a structure from the Materials Project or the Crystallography Open Database and relaxing it with the learned potential PET-OMat"}, "values": {"host_band_gap_eV": 1.51, "stable_charges": [1, 0], "transition_levels": [{"charges": "+1/0", "above_valence_band_eV": 1.51, "below_conduction_band_eV": 0.0, "kind": "shallow donor"}], "formation_energy_with_fermi_level_at_valence_band_top_eV": {"+1": -0.87, "0": 0.64}, "formation_energy_with_fermi_level_in_mid_gap_eV": -0.12, "growth_for_these_energies": {"favours_the_defect": "most", "chemical_potentials_from_elements_at_0_K_eV": {"Mg": -2.14, "Li": -1.64}, "in_equilibrium_with": ["the phases into which the crystal would decompose, in its place", "elemental Tl", "solid Li₂S from the Materials Project", "solid Tl₂S from the Materials Project", "solid MgS from the Materials Project"]}}, "ground_state": {"method": "r²SCAN+rVV10", "program": "our DFT code", "energy_above_hull_meV_per_atom": 34, "magnetic_order": "none"}, "notes_on_the_results": {"notes": ["Aligned by the mean electrostatic potential, HSE06's valence-band top lies 0.24 eV below r²SCAN+rVV10's, and its conduction-band bottom 0.06 eV above r²SCAN+rVV10's, whose gap is 1.21 eV with the supercell's settings. These values leave out spin–orbit coupling, which narrows the ground state's gap by 0.15 eV. Unless it is said below, a deep level stays put while those edges move, so its depth changes by that edge's shift.", "The level (+1/0) is shallow: no deeper state of its electron was found by a search that began in PBEsol, and a hydrogen-like model with a calculated band mass of 0.28 free-electron masses binds it by under 0.01 eV.", "At a charge of +1, it has 4 S at 2.42 Å and 4 Li at 2.85 Å, where Li had 4 S at 2.43 Å and 4 Li at 2.77 Å.", "These energies put the crystal 34 meV per atom above its competing phases of other formulas, so it is taken as level with them, which narrows the chemical potentials' range or fixes them.", "At a charge of −1 the extra electrons spread widely from each of the search's usual starting structures that settled in PBEsol, whose conduction band lies too low. So three distorted starting structures were relaxed again at a k-point where that band lies 0.09 eV higher. The lowest structure that kept those electrons localised gave no such state back at the usual k-point, with its atoms held. A DX centre isn't ruled out.", "With the Fermi level at the valence-band top, the formation energy is 3.08 eV at a charge of −1. By these runs that charge is never stable, and in a larger cell the defect may not keep it.", "With the Fermi level less than 0.87 eV above the valence-band top its energy is below zero, so it would form until it had pushed the Fermi level back."], "on_the_method": {"known_error": "Twenty donors' levels were 0.15 eV from measured ones on average, but the seven deeper than 0.1 eV were 0.4 off and the worst 1.4; formation energies were 0.5 eV off for Schottky and Frenkel pairs, nearly all in halides, and a like calculation of neutral oxygen vacancies was 0.8 eV off."}}, "run_times": {"this_property": ["Our DFT code, r²SCAN single point, 2 runs (6 atoms): 5 s (64 k-points) and 7 s (294 k-points) on 4 vCPUs (Intel Xeon).", "Our DFT code, r²SCAN single point with band energies, 4 runs (6 atoms): from 5 s (64 k-points, bands at 20 k-points) to 8 s (64 k-points, bands at 64 k-points) on 4 vCPUs (Intel Xeon), summing to 24 s.", "Our DFT code, HSE06 single point with band energies (6 atoms, 128 k-points, bands at 4 k-points): 35 s on 16 vCPUs (Intel Xeon).", "Our DFT code, r²SCAN DFPT Γ-point phonons, permittivity and Born charges with their ground state (6 atoms, 128 k-points, further k-points of its own for the field's response): 31 s on 16 vCPUs (Intel Xeon).", "Our DFT code, r²SCAN DFPT Γ-point phonons with their ground state (6 atoms, 432 k-points): 33 s on 16 vCPUs (Intel Xeon).", "pydefect, finite-size charge corrections, 9 runs: 2 to 3 s each on 4 vCPUs (AMD EPYC), summing to 22 s.", "Its runs, timed or not, include those on the perfect crystal, and any on an element, but not those behind its hull of competing phases."]}}